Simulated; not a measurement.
{"formula": "Ga2Se2S", "space_group": "Cc", "property": "phonon spectrum", "method": {"name": "harmonic phonons by finite displacements in r²SCAN", "program": "The DFT code for the forces and phonopy 4.13 for the interpolation, with our own scripts for the force constants and sums", "known_error": "In our tests of r²SCAN on insulators without moments, the highest optical frequency at Γ, without any longitudinal shift, was typically 1.3% from the measured one (91 crystals) and the entropy at 298 K 1.2% (62), with nine in ten within about 6 and 4%, but one soft polar mode was 30% too low."}, "notes": ["The force constants are from frozen waves at 6 distinct wavevectors, on a superlattice that is at least 13 Å across.", "The LO–TO splitting is from Born charges and ε∞ found by perturbation theory with r²SCAN.", "The optical frequencies at Γ are without the shift of the longitudinal modes.", "The sums over the modes are given whether or not the crystal survives to each temperature, and leave out anharmonicity and thermal expansion.", "An instability between the calculated wavevectors could be missed, as could a weak one to a uniform strain.", "The Debye temperature is that of a Debye spectrum with the same mean frequency, and can lie far from the usual one, which rests on the sound waves.", "The dispersion's lines are in the reciprocal axes of the conventional cell, and run from Γ up to the wave that doubles the primitive cell. A point with * is interpolated, which is least sure for the lowest branches, and can make a real mode imaginary. At ζ = 0 the longitudinal modes have their shift for that direction.", "Wavevectors q are in the reciprocal axes of the conventional cell.", "The remaining notes are on the crystal's structure and ground state.", "The gap in r²SCAN is typically 20 to 30% too narrow, by our tests."], "structure": {"cell": {"a": 11.568, "b": 6.802, "c": 7.22, "beta": 120.88}, "sites": [["Ga", "4a", 0, 0.061, 0], ["Ga", "4a", 0.1659, 0.4024, 0.4962], ["Se", "4a", 0.0278, 0.4108, 0.1043], ["Se", "4a", 0.209, 0.0944, 0.6601], ["S", "4a", 0.3668, 0.4253, 0.1241]], "relaxed_in": "r²SCAN", "starting_structure": "a calculated one from the Open Quantum Materials Database"}, "values": {"has_imaginary_modes": false, "highest_frequency_cm-1": 367, "optical_frequencies_at_gamma_cm-1": [53, 64, 67, 77, 86, 97, 109, 110, 121, 123, 149, 170, 208, 212, 214, 219, 226, 238, 265, 271, 281, 283, 295, 304, 327, 333, 333], "highest_longitudinal_frequency_at_gamma_cm-1": 367, "frequencies_at_zone_boundary_cm-1": {"q = (1/2, 1/2, 0)": [42, 51, 59, 65, 71, 76, 84, 86, 89, 98, 108, 115, 118, 140, 181, 204, 209, 213, 219, 228, 243, 265, 275, 285, 290, 298, 304, 329, 334, 350], "q = (1, 0, 0)": [44, 47, 59, 70, 76, 76, 92, 92, 97, 98, 105, 118, 127, 136, 184, 199, 203, 208, 216, 220, 241, 265, 276, 279, 288, 296, 305, 330, 340, 362], "q = (1/2, 1/2, 1/2)": [45, 58, 65, 69, 72, 75, 80, 92, 98, 105, 111, 121, 124, 128, 182, 194, 203, 212, 225, 226, 246, 255, 276, 285, 290, 293, 323, 331, 336, 344], "q = (0, 0, 1/2)": [49, 49, 52, 52, 69, 69, 101, 101, 108, 108, 115, 115, 137, 137, 174, 174, 213, 213, 225, 225, 244, 244, 282, 282, 288, 288, 323, 323, 344, 344], "q = (1, 0, 1/2)": [50, 50, 60, 60, 72, 72, 90, 90, 94, 94, 109, 109, 128, 128, 189, 189, 216, 216, 226, 226, 249, 249, 275, 275, 289, 289, 329, 329, 346, 346]}, "dispersion_cm-1": {"(ζ, 0, 0)": {"ζ = 0": [0, 0, 0, 53, 64, 67, 77, 86, 97, 109, 111, 121, 125, 149, 170, 208, 214, 214, 222, 226, 241, 265, 271, 281, 283, 295, 304, 327, 333, 367], "ζ = 1/2*": [33, 37, 46, 59, 70, 74, 77, 94, 96, 102, 112, 118, 123, 142, 176, 205, 208, 212, 219, 222, 242, 264, 274, 281, 285, 296, 305, 329, 337, 364], "ζ = 1": [44, 47, 59, 70, 76, 76, 92, 92, 97, 98, 105, 118, 127, 136, 184, 199, 203, 208, 216, 220, 241, 265, 276, 279, 288, 296, 305, 330, 340, 362]}, "(0, ζ, 0)": {"ζ = 0": [0, 0, 0, 53, 64, 67, 79, 87, 97, 109, 110, 121, 123, 154, 170, 209, 212, 219, 220, 232, 238, 265, 275, 281, 295, 304, 304, 327, 333, 336], "ζ = 1/2*": [43, 51, 56, 67, 73, 75, 79, 86, 94, 98, 104, 110, 123, 141, 185, 204, 208, 212, 218, 227, 243, 266, 276, 283, 296, 299, 304, 330, 334, 346], "ζ = 1": [44, 47, 59, 70, 76, 76, 92, 92, 97, 98, 105, 118, 127, 136, 184, 199, 203, 208, 216, 220, 241, 265, 276, 279, 288, 296, 305, 330, 340, 362]}, "(0, 0, ζ)": {"ζ = 0": [0, 0, 0, 57, 64, 68, 77, 86, 97, 109, 110, 121, 124, 149, 171, 208, 214, 217, 226, 228, 238, 265, 271, 282, 283, 295, 320, 327, 333, 349], "ζ = 1/4*": [29, 29, 52, 60, 61, 75, 78, 93, 100, 111, 113, 119, 129, 144, 169, 195, 214, 215, 226, 226, 239, 255, 278, 282, 284, 293, 321, 324, 338, 347], "ζ = 1/2": [49, 49, 52, 52, 69, 69, 101, 101, 108, 108, 115, 115, 137, 137, 174, 174, 213, 213, 225, 225, 244, 244, 282, 282, 288, 288, 323, 323, 344, 344]}}, "density_of_states": {"bin_width_cm-1": 20, "percent_of_modes": [0, 1, 8, 12, 10, 9, 6, 1, 1, 4, 9, 6, 5, 5, 10, 2, 7, 4, 0]}, "mean_frequency_cm-1": 181, "mean_frequency_by_element_cm-1": {"Ga": 176, "Se": 148, "S": 258}, "debye_temperature_of_the_mean_frequency_K": 348, "widest_gap_cm-1": 15, "branch_groups": [{"branches": 14, "range_cm-1": [0, 154], "kinetic_energy_percent": {"Se": 48, "Ga": 43}}, {"branches": 6, "range_cm-1": [169, 232], "kinetic_energy_percent": {"Se": 55, "Ga": 34, "S": 11}}, {"branches": 10, "range_cm-1": [238, 367], "kinetic_energy_percent": {"S": 41, "Ga": 39, "Se": 20}}], "zero_point_energy_meV_per_atom": 33.7, "vibrational_free_energy_meV_per_atom": {"50 K": 33, "100 K": 29, "200 K": 9, "298 K": -21, "600 K": -156, "1000 K": -394}, "vibrational_entropy_J_per_K_mol_atoms": {"50 K": 4.6, "100 K": 12.3, "200 K": 25.0, "298 K": 33.8, "600 K": 50.6, "1000 K": 63.1}, "isochoric_heat_capacity_J_per_K_mol_atoms": {"50 K": 7.7, "100 K": 14.9, "200 K": 21.1, "298 K": 23.1, "600 K": 24.4, "1000 K": 24.8}, "isochoric_specific_heat_at_298_K_J_per_g_K": 0.35, "mean_on_site_force_constant_N_per_m": {"Ga": 162, "Se": 134, "S": 142}, "rms_displacement_along_one_axis_at_298_K_Å": {"Ga": 0.107, "Se": 0.116, "S": 0.105}, "rms_displacement_along_one_axis_at_0_K_Å": {"Ga": 0.045, "Se": 0.046, "S": 0.052}, "rms_displacement_by_axis_at_298_K_Å": {"Ga": {"a": 0.109, "b": 0.108, "c": 0.103}, "Se": {"a": 0.122, "b": 0.11, "c": 0.13}, "S": {"a": 0.101, "b": 0.116, "c": 0.096}}}, "ground_state": {"method": "r²SCAN", "program": "dft", "energy_above_hull_meV_per_atom": 8, "magnetic_order": "none"}, "notes_on_the_results": {"notes": ["The zone's boundary is listed only where a wave doubles the cell. The softest mode there has 47% of its kinetic energy on Ga, 41% on Se and 12% on S."]}, "run_times": {"this_property": ["r²SCAN single point, 31 runs (10 atoms, 128 k-points): 42 to 74 s each on 4 vCPUs (Intel Xeon), summing to 31 min.", "r²SCAN single point, 107 runs (20 atoms, 64 k-points): 16 to 70 s each on 16 vCPUs, summing to 66 min.", "r²SCAN DFPT permittivity and Born charges with their ground state (10 atoms, 4×4×4 k-mesh, further k-points of its own for the field's response): 1.8 min on 16 vCPUs (Intel Xeon).", "phonopy, phonon spectrum and thermal properties from given force constants (10 atoms): 3 s on 4 vCPUs (Intel Xeon).", "phonopy, phonon density of states from given force constants (10 atoms): 3 s on 4 vCPUs (Intel Xeon).", "phonopy, phonon dispersion from given force constants (10 atoms): 1 s on 4 vCPUs (Intel Xeon).", "Together these used 20 vCPU-hours."]}}